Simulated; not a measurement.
{"fragment": "COOH", "formula": "CHO2", "face": "IrSi(011)", "about": "Part of a network of reactions for the thermal atomic layer deposition of IrSi on itself. The slab was cut from the crystal at rev-vdW-DF2's lattice (a = 5.556, b = 3.295, c = 6.265 Å), and is 7.4 Å thick, with its lowest 50% of atoms held and Si outermost. In rev-vdW-DF2 it had the lowest surface energy, by only 1 to 3%, of 38 endings of 9 low-index faces that aren't polar, each in its smallest cell, at chemical potentials midway between those of the film's equilibria with its two neighbouring solids. In rev-vdW-DF2's tests of this slab with Cl, CO and an adatom, a finer k-mesh than the energies' moved an energy of adsorption by up to 0.03 eV (1.6%), and more held layers by 0.07 eV (4.1%), where the percentages are of those energies' mean size.", "method": "Plane-wave PAW DFT. rev-vdW-DF2 made the structures and vibrations, from starts that learned potentials proposed, and r²SCAN+rVV10, optB88-vdW and RPBE are single points on those structures. optB88-vdW is close kin to rev-vdW-DF2, so their agreement shows little, and RPBE has no dispersion, so it binds large fragments too weakly. A star marks what is adsorbed. Each fragment is alone in its cell on a clean face, where a film that grows is crowded and rough. Energies are electronic, with no zero-point energy unless they say so. The slab is Ir48Si48, with its lowest 48 atoms held, in a cell of 1.57 nm² by 22.5 Å, with a dipole correction. Its k-mesh is 2×2 shifted for structures and 2×2 shifted for energies, which are extrapolated from a Gaussian smearing of 0.2 eV. Each energy had a search for lower electronic states. rev-vdW-DF2's also tested for a magnet, and the other methods have spin only where it found one. Free molecules and solids were relaxed in rev-vdW-DF2 too, in cells and meshes of their own, and each method has one cutoff for them and the slab. Atoms count as bonded within 1.22 times the sum of their covalent radii plus 0.1 Å, and hollows of different stacking aren't told apart. Wavenumbers are with the slab held still, so by the reduced mass the stretch of a bond to one of its atoms is too low, by up to about half where that atom is much the lighter.", "search": "The learned potential PET-MAD relaxed 112 starts, which were made by docking it at random sites. It then tried 64 changes to the lowest. Another learned potential relaxed 144 more starts. DFT relaxed 3 of the proposed structures.", "known_errors": ["Against 9 binding energies of H, O and small molecules on Ru, Rh and Ir, derived from measurements, the mean absolute error was 0.33 eV (29% of the mean size) in rev-vdW-DF2, 0.49 (43%) in r²SCAN+rVV10, 0.33 (29%) in optB88-vdW and 0.29 (25%) in RPBE. In rev-vdW-DF2, all of them were too strong. RPBE's error is mostly that of NH₃ and two alkanes, which it binds too weakly or not at all. In rev-vdW-DF2, 7 differences between them of over 0.2 eV (0.61 on average) were 25% off, and 100% had the right sign. So rev-vdW-DF2 missed our pass mark (0.2 eV and 25%, with differences under 50% off and 85% right in sign). Trends between faces are barely tested. No measured case had a halogen, a precursor or a large ligand, or was on Mo or a compound.", "A random 75 early fragments were searched again, about three times as hard and from another seed. In rev-vdW-DF2 that found a state over 0.1 eV lower (3% of a mean formation energy) in 6 of them, by at most 0.8 eV. The larger ones among them had had about 50 to 65 starts on PET-MAD, where later ones have 112."], "first_starts_that_became_something_else_on_PET-MAD": {"CO* + OH*": 9, "CO2* + H*": 8}, "formation_energy_eV": {"reaction": "2 H2O(g) + CH4(g) → COOH* + 3.5 H2(g)", "rev-vdW-DF2": 0.76, "r²SCAN+rVV10": 0.74, "optB88-vdW": 0.75, "RPBE": 1.59, "range": "0.85 eV, 89% of their mean size (0.02 eV without RPBE)", "signs": "agree"}, "in_rev-vdW-DF2": {"bonded": "O to 1 Si; C to 1 Ir and 1 Si", "bonds_to_the_slab_Å": {"O1–Si(s)": [1.8], "C2–Ir(s)": [1.98], "C2–Si(s)": [2.36]}, "own_bonds_Å": {"O1–C2": 1.3, "C2–O3": 1.32, "O3–H4": 0.98}, "bader_charge_e": -0.56, "bader_charges_e": {"O1": -1.28, "C2": 1.22, "O3": -1.08, "H4": 0.58}, "work_function_eV": {"clean": 4.95, "with_it": 4.97}, "d_band_centre_of_the_bonded_atoms_when_clean_eV": -2.08, "largest_move_of_a_slab_atom_Å": 0.21, "poses_and_their_eV_above_it_on_the_structures_mesh": [["O to 1 Si; C to 1 Ir and 1 Si", 0.0], ["O to 1 Si; C to 1 Ir and 1 Si", 0.15], ["O to 1 Si; C to 1 Ir and 1 Si", 0.36]], "structure_Å": "O1 0.00 0.00 1.71; C2 0.07 1.23 1.29; O3 -0.10 2.12 2.25; H4 -0.05 3.01 1.84; Si(s) 0.25 -0.81 0.12; Ir(s) 0.47 1.54 -0.63"}, "run_times": ["a search for a fragment's poses with the learned potential PET-MAD (100 atoms): 620 s on 16 vCPUs (AMD EPYC).", "relaxations with a learned potential, and not DFT (100 atoms): 25 s on one shared H100.", "rev-vdW-DF2 relaxation of a slab, 4 runs (96 to 100 atoms): 55 to 163 s each on 16 vCPUs (AMD EPYC, Intel Xeon).", "rev-vdW-DF2 single point on a slab, with a search for lower electronic states, 3 runs (96 to 100 atoms): 24 to 277 s each on 16 vCPUs (AMD EPYC).", "r²SCAN+rVV10 single point on a slab, with a search for lower electronic states, 2 runs (96 to 100 atoms): 126 to 189 s each on 16 vCPUs (AMD EPYC, Intel Xeon).", "optB88-vdW single point on a slab, with a search for lower electronic states, 2 runs (96 to 100 atoms): 24 to 55 s each on 16 vCPUs (AMD EPYC).", "RPBE single point on a slab, with a search for lower electronic states, 2 runs (96 to 100 atoms): 22 to 24 s each on 16 vCPUs (AMD EPYC).", "rev-vdW-DF2 force constants of an adsorbate by finite differences in the DFT code (100 atoms): 1,195 s on 16 vCPUs (Intel Xeon)."]}